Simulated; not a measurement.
{"material": "amorphous As₂₂Te₆₆Se₁₂", "nominal_atomic_percent": {"As": 22.0, "Se": 12.0, "Te": 66.0}, "how_its_cells_were_made": "A learned potential (a NEP) cooled 6 melts of about 100 atoms (starting temperature 1200 K) at 0.7 K/ps, under 0.3 GPa, and another, PET-MAD, annealed them. VASP, in r²SCAN+rVV10 without spin, then relaxed each glass's atoms and volume at 0 K. The melts were cooled under a load, which was chosen to bring six trial glasses near their measured densities. So fast a quench leaves more disorder than a real glass has, and the composition may really crystallise or unmix.", "cells": 6, "density": {"method": "The volume that VASP's r²SCAN+rVV10 gave after the learned potential's quench.", "known_error": "It was about 4% under the measured density in 32 chalcogenide glasses and films.", "g_per_cm3": 5.43}, "thermal_conductivity": {"method": "Calculated by the harmonic theory of Allen and Feldman, in r²SCAN+rVV10 without spin, by our plane-wave PAW DFT code. That relaxed each cell's atoms again at its volume, to 0.003 eV/Å, and found its force constants by perturbation theory, at 300 eV and Γ. They were interpolated to 4×4×4 wavevectors, with the long-ranged forces of the Born charges. Those forces are left out in cells 1, 2, 4, 5 and 6, and the levels there are smeared by 0.05 eV. A mode's diffusivity sums its couplings to the others by the heat flux, and we gave that sum's delta function a Gaussian's standard deviation of 0.27 to 0.29 meV, which is four spacings of the lower half of the modes. The modes have Bose–Einstein statistics, and the structure is frozen at every temperature. Anharmonicity, the long free paths of sound waves, any electrons' heat and a film's interfaces are left out.", "known_error": "It usually reads low, and it failed its check on changes. For about 35 chalcogenide glasses and films at room temperature, it gave a median of about 0.75 of the measured value, and 0.6 to 1.15 for eight in ten. Most bulk selenides read about 0.7, as did Ge₂Sb₂Te₅, the best-measured film, while one laboratory's films and two Te-rich glasses mostly read high. It followed the changes among bulk Ge–Ga–Se glasses, but among like tellurides it did worse than assuming none. Other temperatures are unchecked, and many such glasses soften or crystallise below 600 K.", "numerical_tests": "In tests on about ten chalcogenide cells, another k-point moved the value at 300 K by up to 4%, and the recommended 500 eV by about 1% at most. Leaving out the Born charges' forces lowered it by 2 to 6%. VASP's force constants, with our own sum, gave 7% more in one cell. Twice the atoms moved GeSe₂'s by −1 ± 3%.", "cautions": ["Some of these results are doubtful; see the notes after them."], "at_300_k_w_per_m_k": 0.138, "its_standard_error_over_the_cells": 0.004, "by_cell_at_300_k_w_per_m_k": {"1": 0.143, "2": 0.128, "3": 0.139, "4": 0.129, "5": 0.137, "6": 0.153}, "thermal_diffusivity_at_300_k_mm2_per_s": 0.116, "by_temperature_w_per_m_k": {"100 K": 0.131, "150 K": 0.135, "200 K": 0.137, "250 K": 0.138, "300 K": 0.138, "400 K": 0.139, "500 K": 0.139, "600 K": 0.139}, "notes_on_the_results": {"cautions": ["In cells 1, 2 and 6, some interpolated modes away from Γ are imaginary, and are left out.", "Cell 4: Its response to a field was very uneven, or off by over 10% by the program's estimate, so it was run again without the field.", "Cell 5: Its response to a field was very uneven, or off by over 10% by the program's estimate, so it was run again without the field."]}}, "minimum_thermal_conductivity": {"method": "Cahill and Pohl's formula, for comparison, with the speeds of sound from Voigt's averages of VASP's r²SCAN+rVV10 elastic constants. For those a learned potential proposed how the ions follow a strain.", "known_error": "It reads high. For about 35 chalcogenides, the value at 300 K was a median 1.3 times the measured one, and 1.1 to 2.1 for eight in ten. Such cells' Young's moduli average about 14% under the measured ones, so the speeds are probably a little low.", "longitudinal_and_transverse_speeds_km_per_s": [2.18, 1.19], "at_300_k_w_per_m_k": 0.24, "at_high_temperature_w_per_m_k": 0.24}, "thermodynamics": {"method": "Our harmonic sums over the same r²SCAN+rVV10 modes of our DFT code, at constant volume.", "known_error": "They weren't checked against measurements. They leave out anharmonicity, expansion, the glass transition and the configurational entropy.", "heat_capacity_j_per_g_k": {"100 K": 0.183, "150 K": 0.204, "200 K": 0.213, "250 K": 0.217, "300 K": 0.22, "400 K": 0.223, "500 K": 0.224, "600 K": 0.225}, "vibrational_entropy_at_300_k_j_per_k_and_mole_of_atoms": 48.6, "zero_point_energy_mev_per_atom": 19.2}, "vibrations": {"method": "Our sums over the same harmonic r²SCAN+rVV10 modes and Allen–Feldman diffusivities of our DFT code, with the cells pooled. A participation ratio is 1 where all atoms share a mode's energy equally.", "known_error": "They weren't checked against measurements. In four cells of various glasses, VASP's wavenumbers agreed within about 5 cm⁻¹ (root mean square). So small a cell describes the lowest band poorly, and overstates a localised mode's participation ratio.", "columns": ["per cent of the modes", "their mean diffusivity in mm²/s", "per cent of the conductivity at 300 K", "their mean participation ratio at Γ", "per cent of the infrared intensity at Γ, by the Born charges of cell 3"], "by_wavenumber_per_cm": {"0 to 20": [4.1, 0.45, 16.2, 0.41, 2.3], "20 to 40": [12.8, 0.256, 29.0, 0.48, 6.2], "40 to 60": [15.4, 0.177, 24.2, 0.46, 7.8], "60 to 80": [14.7, 0.122, 15.8, 0.41, 11.4], "80 to 100": [11.0, 0.076, 7.3, 0.32, 10.8], "100 to 120": [6.6, 0.042, 2.4, 0.19, 12.8], "120 to 140": [5.5, 0.038, 1.8, 0.13, 14.2], "140 to 160": [6.4, 0.025, 1.4, 0.12, 8.2], "160 to 180": [7.0, 0.016, 0.9, 0.1, 7.1], "180 to 200": [6.4, 0.012, 0.7, 0.07, 4.3], "200 to 220": [4.6, 0.008, 0.3, 0.06, 4.2], "220 to 240": [2.6, 0.003, 0.1, 0.05, 4.7], "240 to 260": [2.3, 0.003, 0.0, 0.04, 4.8], "260 to 280": [0.7, 0.001, 0.0, 0.04, 1.0]}}, "run_times": ["r²SCAN+rVV10 relaxation, perturbation theory and Allen–Feldman sums in our DFT code, 5 runs (100 atoms): 2,844 to 3,557 s each on 16 vCPUs (AMD EPYC).", "r²SCAN+rVV10 relaxation, perturbation theory with a field and Allen–Feldman sums in our DFT code, 3 runs (100 atoms): 3,234 to 3,813 s each on 16 vCPUs (AMD EPYC)."]}